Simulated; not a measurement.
{"film": "W", "face": "W(110)", "precursor": "WBr5", "co_reactants": ["SiH4"], "about": "A calculated cycle of thermal atomic layer deposition (ALD), in growth on one face of the film itself, so it says nothing of nucleation on another material. Its values are calculated, and use a measurement only where they say so. The precursor and the process may never have been tried, and volatility wasn't calculated. * marks an adsorbed species, (g) a gas and (s) a solid. Formulas show which atoms are joined, and no multiple bonds.", "caveat": "In rev-vdW-DF2's tests of this slab with Cl, CO and an adatom, a finer k-mesh than the energies' moved an energy of adsorption by up to 0.04 eV (2.1%), a wider cell (where the site was the same) by 0.010 eV (0.5%), and more held layers by 0.02 eV (0.8%), where the percentages are of those energies' mean size.", "series": ["Thermal ALD on W(110) with SiH4, in which the metal's precursor changes", "Thermal ALD on W(110) from WBr5, in which the co-reactant changes", "Thermal ALD from WBr5 and SiH4, in which the film or its face changes"], "conditions": "WBr5 at 10 Pa for 2 s, then SiH4 at 100 Pa for 10 s, each followed by 5 s in vacuum.", "method": {"slab": "The slab was cut from the crystal at rev-vdW-DF2's lattice (a = 3.172 Å), and is 6.7 Å thick, with its lowest 50% of atoms held.", "dft": "Plane-wave PAW DFT in our DFT code. Each adsorbed fragment and each step was calculated alone on a slab about 11 to 14 Å wide. Learned potentials proposed poses and paths, and rev-vdW-DF2 gave the structures and the adsorbates' harmonic vibrations. r²SCAN+rVV10, optB88-vdW and RPBE are single points on those. optB88-vdW is close kin to rev-vdW-DF2, so their agreement shows little. RPBE has no dispersion, and can leave a molecule unbound on those structures, which acts as a false barrier to its landing, so its kinetics means little for bulky precursors.", "network": "The steps were listed by rule: the loss of each ligand, the scissions of small fragments, chosen transfers of H and of ligands, and the ways to volatile products. A step outside that list may be faster. A metal complex or silane that any of our cycles doses is taken only in the pose in which it lands, even where a step makes it on the face. Some have a form that is lower by 0.2 to about 2 eV, so such a step can be far too slow.", "rates": "Harmonic transition-state theory, on the adsorbates' own modes less a saddle's lowest, with those under 50 cm⁻¹ raised to that, and ideal gases with their full entropy. There's no tunnelling, and equivalent paths count once. Diffusion and a molecule's landing in its adsorbed state are assumed to have no barrier. An atom joins or leaves a solid, with no barrier, as a bare adatom. On a flat face a lone one usually lies well above the solid, so the last ligand may leave more easily at a real step or island. A metal atom can also do so with one of the face's O, as at a kink, and in a further run with one halogen. Either can give etching, which may or may not be real. Where DFT's layers of a compound film's own elements, or of Al or Zn, gather into islands, atoms also pass straight between those and the solids, which can speed etching as well as growth, though a step's values are a lone adatom's. Other atoms first have to leave theirs.", "simulation": "Our own mean-field rate equations, with 15 sites a nm² and nothing fitted to measurements, ran from the clean face for up to 100 cycles. Residues can go on building up for thousands, so even a growth that isn't marked as still changing may later fall, or stop. By-products never return, one with a metal, Si or B but no C or H leaves no faster than its vapour pressure in that functional allows (where it isn't also a reactant, and the calculated solids and 100 Pa of O2 can make it up; RPBE's is often many powers of ten above the others', and can give false etching), and the face keeps its structure. In a cycle, residues stay on top and block the face, and a solid that their chemical potentials favour is only noted. The precursor was also run by itself, on the steps that all its cycles on this face share, and once more with its metal's carbides, nitrides, oxides and phosphides free to grow and one atomic layer of the film within reach. Any carbon of its own can also become graphite, with no barrier, in a third such run, and in no other. In those three its own O, and its N except on a nitride, are crowded as its other fragments are. No other solid has a surface of its own, so the model can miss the growth of an oxide that ends a real window. The cycles ended sooner only where they repeated exactly, or were very slow to integrate. Any others are marked as still changing if their deposit varied by over 5% plus 0.005 atoms a nm² in the last 30, unless they swing. A swing's mean can depend on the time steps. Si or B that nothing takes up stays adsorbed, so its dose limits itself by assumption. Bare foreign adatoms that are under 1e-20 a site name no solid, unless the face also holds islands of them, or bare carbon chains. A gas whose solids weren't calculated is assumed to have another halide's vapour pressure: WBr3 takes WCl3's and WBr4 takes WCl4's. In rev-vdW-DF2 at 300 °C, 37 pairs of one metal's like chlorides, bromides and iodides, of which at least one was under 100 Pa, differed by a mean 0.8 powers of ten (6% of the free energy of vaporisation), and Mo's and Rh's fluorides by up to 4.", "crowding": "A fragment's binding weakens as in DFT's layers of it, or of one with the same two or more atoms other than H, and steeply beyond the densest, which a small cell can make too sharp for a large ligand. Any other, and NH3, is raised by the layer's spreading pressure times its van der Waals footprint, and if it's volatile by at most its binding. Any attraction in DFT's layers is left out, unless single atoms gather into islands. A gas with a calculated vapour pressure counts as volatile above 1e-4 Pa, a sharp switch that can itself start or stop the growth. Only this cycle's own layers lend their curves, so another cycle on this face may crowd the same fragment differently. A molecule that may lie on top of the layer takes almost no room, so one that evaporates slowly can pile up past a layer. A metal complex's saddle is raised as its reactants are, and any other by the mean of its two sides. There are no hydrogen bonds between unlike species, so NH3 and H2O are hindered too much. In 5678 of our rev-vdW-DF2 calculations of a fragment or a saddle in a layer of another, made after this rule was chosen, the mean rise was 0.52 eV, and 0.80 eV by this rule, whose mean error was 0.50 eV (77% of the rises' mean size). 40% of those layers were of O, CO, Cl or F, and 75% on pure metals. A full layer can jam, since a step's products need their whole size in it, which can give a false lack of growth. Growth can be very sensitive to those sizes: making one residue 7% smaller cut one cycle's a hundredfold, and giving fragments that differ only in H their own sizes, in place of one, moved some onsets by over 200 K, in several functionals alike. The model also assumes that H crowds only H, that bare metal atoms crowd only each other, that a co-reactant's own O, N, halogen, Si, B, Al or Zn species crowd only each other (but for O beside a halide or oxide precursor), and that all the rest crowd each other. In DFT's layers those groups do crowd each other. The assumption stands in for a real layer's defects and for reactions on top of it, so the groups' amounts can add up to more than a real face holds. One further run has a single group."}, "checks_against_measurements": ["This model missed our pass mark against published processes (70% of each outcome right, and temperatures within 50 K, better than guessing their median and 75% in order). So did an earlier version, whose cases guided its changes. It ran at its own doses, on flat faces, and is fitted to no case, but wasn't built blind to any. Growth counted, self-limited or not, at any temperature that the paper tried, unless one foreign solid stayed favoured. The figures are rev-vdW-DF2's. Its new cases are too few for a pass. Of 6 processes that grew the metal, it grew it in 3, but all of those are just old cases with one more dose. In 6 that grew an oxide or a nitride, it grew no metal, but nothing else either. For 7 precursors, its temperatures of decomposition were a mean 219 K from the published ones (42% of the absolute temperature; +162 K with its sign), or 120 K (23%; +40 K) if their carbon can become graphite, against 85 K for guessing their median. Many of the published ones are only upper bounds, and one is disputed. On the old cases, which are no test of the changes, it grew the metal in 19 of the 24 that did (RPBE in 4, and rev-vdW-DF2 in 2 if every adsorbate crowds every other), and wrongly in 3 of the 11 that didn't. It was off by 78 K (16%; +58 K) in 18 lowest reported temperatures of growth, against 47 K for guessing, and by 267 K (50%; +255 K) in 8 of decomposition, or 126 K (24%; +37 K) with graphite, against 86 K. Temperatures outside 50 to 650 °C count as those ends, and without graphite 9 of the 15 precursors didn't decompose below 650 °C. Most of the processes that grew the metal burn the ligands of Ru, Rh or Ir, and none confirms the model's growth from a chloride, or of a silicide or an aluminide.", "The model also missed our pass mark on published processes for Co, Cu, Ni, Pt, W and four nitrides, with no silicide or aluminide among them. They were listed beforehand, but the model was then changed after runs on closely related cycles, and a few weren't calculated. In rev-vdW-DF2 it grew the metal in 13 of 15 that did (7 if every adsorbate crowds every other, and 4 in RPBE), though two of those were only a Cu precursor's own decomposition. The count stayed at 13 until more of nitrogen's steps were added, which made it 14, but that came after these results had been seen, so the gain is no test. It grew the metal in just 2 of 12 more that had been set aside as poorer tests. It grew a conducting nitride in 2 of 10 that did, and only from 450 °C. Of 28 that gave an oxide, another nitride or nothing, it wrongly grew the conductor in 11 (4 with that crowding), and nothing in 14. With O₂ or O₃ as the only co-reactant, all 12 processes of Co, Cu, Ni and W really gave oxides, but it gave the metal in 7. It was off by a mean 122 K (23% of the absolute temperature; +89 K with its sign) in 11 lowest reported temperatures of growth, most of all on the nitrides, against 79 K for guessing their median. In 11 temperatures of decomposition, many only bounds and none on Cu or Ni, it was off by 264 K (51%; +264 K), or 135 K (26%; +84 K) with graphite, against 66 K. Those figures count as 650 °C the 2 that didn't grow below that, and the 7 that didn't decompose (1 with graphite).", "Against the tabulated enthalpies of 26 whole reactions of 12 precursors (halides, carbonyls and RuO₄), for each molecule of precursor, the mean absolute error was 1.57 eV (47% of the mean size) in rev-vdW-DF2, 1.59 (47%) in r²SCAN+rVV10, 1.94 (57%) in optB88-vdW and 1.76 (52%) in RPBE. Every one was too far uphill in every method, so the methods' spread doesn't show this error. VASP repeated three of them in all but RPBE, and was a further 0.05 to 0.36 eV uphill (2% to 13% of the error). In rev-vdW-DF2, 93 differences between them of over 0.3 eV (5.1 on average) were 15% off, and 95% had the right sign. So rev-vdW-DF2 missed our pass mark (0.5 eV and 15%). For 3 that burn two precursors' ligands, the mean absolute error was 5.53 eV (8.9% of the mean size) in rev-vdW-DF2, 4.46 (7.1%) in r²SCAN+rVV10, 5.67 (9.1%) in optB88-vdW and 4.88 (7.8%) in RPBE. So rev-vdW-DF2 missed our pass mark (the same).", "Against 15 barriers of small molecules on Ru, Rh, Ir and NiAl, derived from measurements (three are those of functionals that match molecular beams, one of them RPBE), the mean absolute error was 0.41 eV (46% of the mean size) in rev-vdW-DF2, 0.50 (55%) in r²SCAN+rVV10, 0.35 (39%) in optB88-vdW and 0.16 (18%) in RPBE. On average rev-vdW-DF2 put the 7 from the gas 0.56 eV (77%) too low, the 5 splittings on the surface 0.29 eV (31%) too low and the 3 recombinations 0.28 eV (22%) too high. In rev-vdW-DF2, 29 differences between them of over 0.2 eV (0.87 on average) were 58% off, and 86% had the right sign. So rev-vdW-DF2 missed our pass mark (0.2 eV and 25%, with differences under 50% off and 85% right in sign). RPBE met it. Trends between faces are barely tested. No measured case had a halogen, a precursor or a large ligand, or was on Mo or a silicide.", "Against 9 binding energies of H, O and small molecules on Ru, Rh and Ir, derived from measurements, the mean absolute error was 0.33 eV (29% of the mean size) in rev-vdW-DF2, 0.49 (43%) in r²SCAN+rVV10, 0.33 (29%) in optB88-vdW and 0.29 (25%) in RPBE. In rev-vdW-DF2, all of them were too strong. RPBE's error is mostly that of NH₃ and two alkanes, which it binds too weakly or not at all. In rev-vdW-DF2, 7 differences between them of over 0.2 eV (0.61 on average) were 25% off, and 100% had the right sign. So rev-vdW-DF2 missed our pass mark (0.2 eV and 25%, with differences under 50% off and 85% right in sign). Trends between faces are barely tested. No measured case had a halogen, a precursor or a large ligand, or was on Mo or a compound."], "this_network": {"fragments": 26, "steps": {"with a saddle": 25, "with no saddle on their lowest proposed path": 1, "with an estimated top": 2, "dropped, since a fragment of theirs falls apart by itself": 7}, "layers": 5}, "how_steps_are_given": "Each functional's list is the reaction energy and the barrier (electronic, in eV), and log10 of the rate constant per second at 200, 300 and 400 °C. All are for the bare face, and count from reactants that lie apart, so crowding changes them. A rate is the constant times each reactant's coverage, and a landing's is for one site at its dose's pressure. The bonds and the prefactor are rev-vdW-DF2's, and the prefactor goes with the electronic barrier at 300 °C. The lists of fastest steps rank only scissions, chosen transfers and desorption, and not additions or most other reverse steps, which may be faster.", "cycle": {"simulation": "rev-vdW-DF2's at 300 °C", "outcome": "self-limited growth", "its last cycle's balance for each W atom, to two figures, without traces but with side reactions, which an endless supply of gas can make huge": "21 WBr5(g) + 1.9 SiH4(g) → W(s) + 20 WBr4(g) + 1.8 SiBr4(g) + 0.08 SiBr2(g) + 8.9 Br2(g) + 3.8 H2(g)", "doubt": "For its gases to leave at 300 °C, the model's crowding has to weaken their binding: WBr4's by at least 3.6 eV, Br2's by at least 3.3 eV and SiBr4's by at least 4.2 eV. On a real face they may stay, or react in another way.", "route": "One closed route along that cycle's net flows, for one unit of W. Others run beside it, so its net reaction needn't be the balance.", "net": {"reaction": "WBr5(g) + 5/4 SiH4(g) → W(s) + 5/4 SiBr4(g) + 5/2 H2(g)", "electronic energy, and free energy at 200, 300 and 400 °C with each gas at 1 bar, in eV": {"rev-vdW-DF2": [-2.83, -3.55, -3.68, -3.81], "r²SCAN+rVV10": [-2.92, -3.64, -3.77, -3.91], "optB88-vdW": [-2.56, -3.28, -3.41, -3.54], "RPBE": [-2.53, -3.25, -3.38, -3.52]}, "agreement": "The functionals agree on the sign at 300 °C, where they differ by up to 0.39 eV, or 11% of its mean size.", "by_other_methods": {"about": "Enthalpy at 298 K, partly from measurement. The gases and the solid's free atoms are in each method, in Gaussians, with rev-vdW-DF2's vibrations. The atoms condense by their elements' measured enthalpies of sublimation (CRC Handbook, 2000), and a compound forms from its elements in rev-vdW-DF2. It has no spin–orbit coupling, whose lowering of a heavy atom would put deposition further downhill. No rate or simulation uses it. Against the tabulated enthalpies of 12 reductions of gaseous halides and oxides by H₂, the mean absolute error was 0.46 eV (20% of the mean size) in ωB97M-V, 0.55 (23%) in ωB97M(2) and 0.35 (15%) in CCSD(T). So ωB97M-V missed our pass mark (0.5 eV and 15%). On the 26 reactions by which the slabs' methods were checked, the mean absolute error was 0.72 eV (21% of the mean size) in ωB97M-V, 0.85 (25%) in ωB97M(2) and 0.32 (9.4%) in CCSD(T). On the 3 that burn ligands, the mean absolute error was 1.68 eV (2.7% of the mean size) in ωB97M-V, 1.68 (2.7%) in ωB97M(2) and 0.32 (2.1%) in CCSD(T) (on the 1 that gave a value). No scored case had Rh or Ir.", "enthalpy_at_25_°C_eV": {"CCSD(T)": -3.49, "ωB97M-V": -3.89, "ωB97M(2)": -3.07}}}, "doses": [{"dose": "WBr5", "sum": "WBr5(g) + 5/4 Si* → W(s) + 5/4 SiBr4(g)", "steps": [{"step": "WBr5(g) → WBr5*", "rev-vdW-DF2": [-6.15, 0.0, 3.5, 3.5, 3.4], "r²SCAN+rVV10": [-6.75, 0.0, 3.5, 3.5, 3.4], "optB88-vdW": [-5.93, 0.0, 3.5, 3.5, 3.4], "RPBE": [-3.9, 0.0, 3.5, 3.5, 3.4]}, {"step": "WBr5* → WBr2* + 3 Br*, with no saddle by assumption", "note": "Many starts of WBr5* fell apart as they relaxed on the learned potential PET-MAD, so the simulation lets it split and rejoin with no saddle, beside any path that has one. DFT didn't test that.", "reaction_energy_eV": {"rev-vdW-DF2": -2.55, "r²SCAN+rVV10": -2.72, "optB88-vdW": -2.51, "RPBE": -2.64}}, {"step": "WBr2* → WBr* + Br*", "rev-vdW-DF2": [0.02, 0.46, 7.9, 8.7, 9.3], "r²SCAN+rVV10": [-0.11, 0.44, 8.1, 8.9, 9.5], "optB88-vdW": [0.03, 0.49, 7.5, 8.4, 9.1], "RPBE": [-0.17, 0.55, 7.0, 8.0, 8.7], "bonds_at_the_saddle": "W–Br 2.93 Å", "log10_prefactor": 12.8}, {"step": "WBr* → W* + Br*", "rev-vdW-DF2": [-0.19, 0.23, 10.0, 10.4, 10.7], "r²SCAN+rVV10": [-0.2, 0.29, 9.4, 9.9, 10.3], "optB88-vdW": [-0.12, 0.26, 9.7, 10.2, 10.5], "RPBE": [0.14, 0.54, 6.8, 7.7, 8.4], "bonds_at_the_saddle": "W–Br 2.94 Å", "log10_prefactor": 12.5}, {"step": "Br* + Si* → SiBr*", "times": "5/4", "rev-vdW-DF2": [0.87, 1.15, 0.3, 2.4, 3.9], "r²SCAN+rVV10": [0.96, 1.28, -1.1, 1.3, 2.9], "optB88-vdW": [0.82, 1.11, 0.8, 2.8, 4.3], "RPBE": [0.51, 0.93, 2.7, 4.4, 5.6], "bonds_at_the_saddle": "Si–Br 2.32 Å", "log10_prefactor": 12.5}, {"step": "SiBr* + 3 Br* → SiBr4(g)", "times": "5/4", "note": "No minimum was found for SiBr4*, whose pieces stand for it.", "rev-vdW-DF2": [6.29, 6.29, -49.4, -37.9, -29.9], "r²SCAN+rVV10": [7.03, 7.03, -57.3, -44.4, -35.4], "optB88-vdW": [6.09, 6.09, -47.3, -36.2, -28.4], "RPBE": [4.72, 4.72, -32.7, -24.1, -18.1], "log10_prefactor": 17.4}, {"step": "W* → W(s)", "reaction_energy_eV": {"rev-vdW-DF2": -1.3, "r²SCAN+rVV10": -1.36, "optB88-vdW": -1.22, "RPBE": -1.2}}]}, {"dose": "SiH4", "sum": "5/4 SiH4(g) → 5/2 H2(g) + 5/4 Si*", "steps": [{"step": "SiH4(g) → SiH4*", "times": "5/4", "rev-vdW-DF2": [-2.69, 0.0, 5.2, 5.1, 5.1], "r²SCAN+rVV10": [-3.17, 0.0, 5.2, 5.1, 5.1], "optB88-vdW": [-2.46, 0.0, 5.2, 5.1, 5.1], "RPBE": [-2.1, 0.0, 5.2, 5.1, 5.1]}, {"step": "SiH4* → SiH3* + H*, with no saddle by assumption", "times": "5/4", "note": "Many starts of SiH4* fell apart as they relaxed on the learned potential PET-MAD, so the simulation lets it split and rejoin with no saddle, beside any path that has one. DFT didn't test that.", "reaction_energy_eV": {"rev-vdW-DF2": -0.36, "r²SCAN+rVV10": -0.41, "optB88-vdW": -0.35, "RPBE": -0.36}}, {"step": "SiH3* → SiH2* + H*", "times": "5/4", "rev-vdW-DF2": [-0.38, 0.05, 13.0, 13.1, 13.1], "r²SCAN+rVV10": [-0.47, 0.05, 13.0, 13.1, 13.1], "optB88-vdW": [-0.35, 0.05, 13.0, 13.1, 13.1], "RPBE": [-0.39, 0.04, 13.0, 13.1, 13.1], "bonds_at_the_saddle": "Si–H 2.19 Å", "log10_prefactor": 13.5}, {"step": "SiH2* → SiH* + H*", "times": "5/4", "rev-vdW-DF2": [-0.44, 0.03, 12.8, 12.8, 12.8], "r²SCAN+rVV10": [-0.52, 0.03, 12.8, 12.8, 12.8], "optB88-vdW": [-0.43, 0.04, 12.7, 12.7, 12.7], "RPBE": [-0.44, 0.03, 12.7, 12.7, 12.8], "bonds_at_the_saddle": "Si–H 1.99 Å", "log10_prefactor": 13.0}, {"step": "SiH* → Si* + H*", "times": "5/4", "rev-vdW-DF2": [-0.34, 0.31, 10.2, 10.7, 11.1], "r²SCAN+rVV10": [-0.41, 0.36, 9.7, 10.3, 10.7], "optB88-vdW": [-0.3, 0.35, 9.8, 10.4, 10.8], "RPBE": [-0.27, 0.38, 9.4, 10.1, 10.5], "bonds_at_the_saddle": "Si–H 1.75 Å", "log10_prefactor": 13.4}, {"step": "2 H* → H2*", "times": "5/2", "rev-vdW-DF2": [1.03, 1.07, 2.5, 4.6, 6.0], "r²SCAN+rVV10": [1.21, 1.23, 0.6, 3.0, 4.8], "optB88-vdW": [1.0, 1.05, 2.8, 4.7, 6.1], "RPBE": [1.01, 1.06, 2.7, 4.7, 6.1], "bonds_at_the_saddle": "H–H 1.05 Å", "log10_prefactor": 14.0}, {"step": "H2* → H2(g)", "times": "5/2", "rev-vdW-DF2": [0.43, 0.43, 10.3, 11.0, 11.5], "r²SCAN+rVV10": [0.58, 0.58, 8.8, 9.7, 10.4], "optB88-vdW": [0.37, 0.37, 11.0, 11.5, 11.9], "RPBE": [0.25, 0.25, 12.2, 12.6, 12.8], "log10_prefactor": 14.8}]}]}, "competing_reactions": {"fastest_steps_of_each_reactant_and_ligand": {"WBr5*": [{"step": "WBr5* → WBr2* + 3 Br*, with no saddle by assumption", "values": "as above"}, {"step": "WBr5* → WBr4* + Br*", "note": "In DFT further bonds parted beyond its top.", "rev-vdW-DF2": [-1.13, 0.02, 12.1, 12.1, 12.1], "r²SCAN+rVV10": [-1.24, 0.02, 12.1, 12.1, 12.1], "optB88-vdW": [-1.11, 0.03, 12.0, 12.0, 12.1], "RPBE": [-1.01, 0.05, 11.8, 11.9, 12.0], "bonds_at_the_saddle": "W–Br 2.79 Å", "log10_prefactor": 12.3}, {"step": "WBr5* → WBr5(g)", "rev-vdW-DF2": [6.15, 6.15, -46.5, -35.2, -27.4], "r²SCAN+rVV10": [6.75, 6.75, -52.9, -40.5, -31.9], "optB88-vdW": [5.93, 5.93, -44.2, -33.3, -25.8], "RPBE": [3.9, 3.9, -22.5, -15.5, -10.6], "log10_prefactor": 18.8}], "SiH4*": [{"step": "SiH4* → SiH3* + H*", "rev-vdW-DF2": [-0.36, 0.02, 12.9, 12.9, 12.9], "r²SCAN+rVV10": [-0.41, 0.02, 12.8, 12.9, 12.9], "optB88-vdW": [-0.35, 0.02, 12.8, 12.9, 12.9], "RPBE": [-0.36, 0.03, 12.8, 12.8, 12.8], "bonds_at_the_saddle": "Si–H 1.94 Å", "log10_prefactor": 13.1}, {"step": "SiH4* → SiH4(g)", "rev-vdW-DF2": [2.69, 2.69, -12.5, -7.5, -4.1], "r²SCAN+rVV10": [3.17, 3.17, -17.6, -11.8, -7.7], "optB88-vdW": [2.46, 2.46, -10.0, -5.5, -2.3], "RPBE": [2.1, 2.1, -6.2, -2.3, 0.3], "log10_prefactor": 16.1}]}, "the_precursor_alone": {"about": "One dose and purge of the precursor on the clean face at 400 °C, in rev-vdW-DF2's simulation.", "gases_given_off_less_taken_up_per_nm2": {"WBr5(g)": -1800, "WBr4(g)": 1800, "Br2(g)": 890, "Br(g)": 0.23}, "left_on_each_nm2": {"Br*": 8.7}, "doubt": "For its gases to leave at 400 °C, the model's crowding has to weaken their binding: WBr4's by at least 3.2 eV, Br2's by at least 3.0 eV and Br's by at least 1.8 eV. On a real face they may stay, or react in another way.", "one_of_its_routes": "WBr5(g) → WBr4(g) + 1/2 Br2(g)", "steps": [{"step": "WBr5(g) → WBr5*", "values": "as above"}, {"step": "WBr5* → WBr4* + Br*", "values": "as above"}, {"step": "WBr4* → WBr4(g)", "rev-vdW-DF2": [5.88, 5.88, -43.3, -32.6, -25.1], "r²SCAN+rVV10": [6.17, 6.17, -46.4, -35.1, -27.2], "optB88-vdW": [5.68, 5.68, -41.2, -30.8, -23.6], "RPBE": [3.65, 3.65, -19.6, -13.0, -8.4], "log10_prefactor": 19.1}, {"step": "2 Br* → Br2(g)", "times": "1/2", "note": "No minimum was found for Br2*, whose pieces stand for it.", "rev-vdW-DF2": [5.32, 5.32, -40.1, -30.3, -23.5], "r²SCAN+rVV10": [5.9, 5.9, -46.3, -35.5, -27.9], "optB88-vdW": [5.25, 5.25, -39.3, -29.7, -23.0], "RPBE": [4.37, 4.37, -29.9, -22.0, -16.4], "log10_prefactor": 16.4}]}, "by_thermodynamics": {"about": "Each reactant's most favourable overall reaction by itself or with the film, whatever its rate, among the calculated solids and this network's gases, by rev-vdW-DF2's free energy at 300 °C.", "WBr5": "none", "SiH4": {"reaction": "1/2 W(s) + SiH4(g) → 1/2 WSi2(s) + 2 H2(g)", "electronic energy, and free energy at 200, 300 and 400 °C with each gas at 1 bar, in eV": {"rev-vdW-DF2": [-0.68, -1.17, -1.27, -1.36], "r²SCAN+rVV10": [-0.68, -1.17, -1.26, -1.36], "optB88-vdW": [-0.47, -0.96, -1.05, -1.15], "RPBE": [-0.46, -0.96, -1.05, -1.15]}, "agreement": "The functionals agree on the sign at 300 °C, where they differ by up to 0.22 eV, or 19% of its mean size."}}, "decomposition_in_the_gas": {"method": "Single points in Gaussian bases in our DFT code, on PBE0-D3(BJ) structures, for the single steps that a search with the learned potential OrbMol-v2 found likeliest. Saddles have transition-state theory's rates, and bonds that break without one a ceiling, from rejoining at every collision. The rates are for 10 Pa of the vapour in 100 Pa of N2, and are forward ones alone, so less is lost where the products rejoin. Surfaces, chains and routes of several steps aren't counted, and can be far faster. Against 5 measured rates of silanes' and aluminium alkyls' eliminations at high pressure, the rates were off by a mean factor of 18.1 in ωB97M-V, 19.8 in PBE0-D3(BJ) and 86.0 in r²SCAN-D4. As free-energy barriers, in ωB97M-V, 8 differences between them of over 0.2 eV (0.68 on average) were 29% off, and 100% had the right sign. So ωB97M-V missed our pass mark (tenfold, with differences under 50% off and 85% right in sign). No transition metal's rate was checked, nor the slowing at low pressure. These rates aren't in the simulation.", "WBr5": {"fastest_at_400_°C": "WBr5 → WBr4 + Br", "log10 of a ceiling on the calculated channels' forward rate per second at 200, 300 and 400 °C": {"ωB97M-V": [-2.6, 0.2, 1.9], "PBE0-D3(BJ)": [-5.3, -1.8, 0.4], "r²SCAN-D4": [-6.3, -2.6, -0.2], "ωB97M(2)": [-5.9, -2.2, 0.1], "CCSD(T)": [-4.8, -1.4, 0.7]}}, "SiH4": {"fastest_at_400_°C": "SiH4 → SiH2 + H2", "doubts": ["This molecule is one of the check's. At 837 °C and high pressure, ωB97M-V's rate for single molecules is 7.4 times too slow."], "log10 of the calculated channels' forward rate per second at 200, 300 and 400 °C": {"ωB97M-V": [-13.9, -9.4, -6.3], "PBE0-D3(BJ)": [-14.8, -10.2, -6.9], "r²SCAN-D4": [-15.2, -10.5, -7.2], "ωB97M(2)": [-14.9, -10.2, -7.0], "CCSD(T)": [-14.4, -9.8, -6.7]}}}}, "simulated_growth": {"about": "Simulated every 25 °C. Growth is the metal's atoms a nm² in the last cycle, and counts from 0.15. It's unlimited, as in chemical vapour deposition, if it's over 30 or if a dose of the precursor by itself still deposits over a quarter as much after 200 to 1,900 s of it, on the shared steps, which lack any traps or routes that this cycle's add. That deposit may then still be changing, by tenfold or more. What one reactant deposits otherwise is named at about that share, and etching is a net loss of the metal. Such rates assume an endless supply of gas. Self-limited growth needn't be saturated, since the cycle may clear the residues that stop a reactant by itself. A window is where growth is self-limited, the metal's share of the deposit is within 9 at.% of the film's, the precursor doesn't go on depositing with its residues, and no foreign solid is named. One is named only if it's favoured at the end of every dose (in unlimited growth, of the precursor's), among the elements and the incomplete set of compounds, nearly all binary, that were calculated. The face also has to hold over one atom a nm² of each of its foreign elements, even if only in whole ligands, so a solid may be favoured within a window too. Of several, the one that gains most for each of its atoms is named, though another may be more stable. All four functionals put every checked deposition from a halide, a carbonyl or RuO4 too far uphill, by about half of its enthalpy's mean size, so a lack of growth, or etching, may be false even where they agree.", "doubt": "WBr4 (which is assumed to be as volatile as WCl4) leaves as fast as its vapour pressure in the model allows at 150 to 175 °C in rev-vdW-DF2; 75 and 125 °C in r²SCAN+rVV10; 150 to 225 °C in optB88-vdW. That rate is an upper bound, and the pressure can be several powers of ten off, so any etching, onset or end of growth there is unsure. Whether rev-vdW-DF2 has a window rests on which adsorbates are assumed to crowd each other.", "rev-vdW-DF2": {"outcomes": {"50 to 150 °C": "self-limited growth, with solid WSi2 favoured", "175 to 600 °C": "self-limited growth", "625 to 650 °C": "etching"}, "°C": [100, 150, 200, 250, 300, 350, 400], "W in a cycle": [3.6, 4.6, 7.1, 8.8, 9.4, 9.7, 10], "W from the precursor alone": [0, 0, 0, 0, 0, 0, 0]}, "r²SCAN+rVV10": {"outcomes": {"50 to 75 °C": "no growth of W, with solid WSi2 favoured", "100 to 125 °C": "self-limited growth, with solid WSi2 favoured", "150 to 200 °C": "no growth of W", "225 to 650 °C": "self-limited growth"}, "°C": [100, 150, 200, 250, 300, 350, 400], "W in a cycle": [3.4, 0, 0, 8.0, 9.2, 9.6, 9.8], "W from the precursor alone": [0, 0, 0, 0, 0, 0, 0], "at_75_°C_where_the_cycles_give_no_growth": {"left_on_each_nm2": {"Si*": 17, "H*": 14, "WBr5*": 3.5}, "most_limiting_step": "WBr4* → WBr4(g), in the dose and purge of SiH4. Its barrier on the bare face is 6.17 eV. Made ten times faster both ways, it raises the growth a few cycles later from 0.0011 to 0.069, the most of 16 tried that pile up no residue. Over the last 20 of 200 more cycles the mean growth is 0.069 with that haste, and 0.0011 without. The gas's vapour pressure may be what limits it."}}, "optB88-vdW": {"outcomes": {"50 to 125 °C": "self-limited growth, with solid WSi2 favoured", "150 to 550 °C": "self-limited growth", "575 to 650 °C": "etching"}, "°C": [100, 150, 200, 250, 300, 350, 400], "W in a cycle": [3.6, 8.7, 11, 9.2, 9.5, 9.8, 10], "W from the precursor alone": [0, 0, 0, 0, 0, 0, -0.069]}, "RPBE": {"outcomes": {"50 to 425 °C": "self-limited growth", "450 to 650 °C": "etching"}, "°C": [100, 150, 200, 250, 300, 350, 400], "W in a cycle": [5.0, 6.9, 8.8, 9.5, 10, 11, 11], "W from the precursor alone": [0, 0, 0, 0, -0.015, -0.1, -1.5]}, "rev-vdW-DF2, if every adsorbate crowds every other": {"50 to 650 °C": "no growth of W, with solid WSi2 favoured"}, "rev-vdW-DF2, if a metal atom can join or leave the film with one halogen, as at a kink": {"50 to 150 °C": "self-limited growth, with solid WSi2 favoured", "175 to 500 °C": "self-limited growth", "525 to 650 °C": "etching"}}, "one_simulated_cycle": {"about": "Cycle 3 of rev-vdW-DF2's simulation at 300 °C, on each nm². Only the largest amounts are given.", "doses": [{"dose": "WBr5", "gases_given_off_less_taken_up": {"WBr5(g)": -200, "WBr4(g)": 190, "Br2(g)": 84, "SiBr4(g)": 16, "SiBr2(g)": 0.39}, "left_after_its_purge": {"Br*": 8.8}}, {"dose": "SiH4", "gases_given_off_less_taken_up": {"H2(g)": 35, "SiH4(g)": -18, "SiBr4(g)": 0.45, "SiBr2(g)": 0.36, "SiH3Br(g)": 0.013}, "left_after_its_purge": {"Si*": 17, "Br*": 6.3}}]}, "simulated_window_up_to_400_°C": {"rev-vdW-DF2": "175 to 400 °C", "r²SCAN+rVV10": "225 to 400 °C", "optB88-vdW": "150 to 400 °C", "RPBE": "50 to 400 °C", "agreement": "All have one, and share 225 to 400 °C.", "rev-vdW-DF2, if every adsorbate crowds every other": "none", "rev-vdW-DF2, if a metal atom can join or leave the film with one halogen, as at a kink": "175 to 400 °C", "solids_within_a_cycle": "At 300 °C rev-vdW-DF2 favours solid WSi2 after SiH4, by 0.72 eV an atom. The model keeps such atoms on top, for another dose to remove, so a real film may be less pure, or that solid.", "self-limited growth, without the window's other conditions": {"rev-vdW-DF2": "50 to 400 °C", "r²SCAN+rVV10": "100 to 125 and 225 to 400 °C", "optB88-vdW": "50 to 400 °C", "RPBE": "50 to 400 °C"}}}